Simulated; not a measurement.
{"formula": "CuAlP2S6", "space_group": "R3", "property": "orbital make-up of the electronic states", "method": {"name": "r²SCAN+rVV10, with Löwdin's projections of the states", "program": "our DFT code", "known_error": "In our tests on 61 crystals, our DFT code and VASP agreed within 0.05 eV on a centre and 1 point on a share nine times in ten, but another choice of orbitals often changes a share by 10 to 60% of itself, and typically moves a centre by 0.1 eV, or by 0.3 for an early metal's d and 0.7 for a metal's p."}, "notes": ["Our DFT code projects the states on free atoms' orbitals, made orthogonal by Löwdin's method, and our own script averages over energy, so counts and shares are approximate.", "A shell's centre is the mean energy of the middle 80% of its filled states, over all its element's atoms, and its marks are the means around their 10% and 90% points. Its count includes its share of the bonds, so a formally empty shell has one too.", "Energies are from the valence-band top, and states are counted down to −12 eV, or −17 for Al 3p, P 3p and S 3p. A shell may have gaps between its marks, so its centre is a mean and needn't be a level. Weight in a distant band can pull a mark far out, and the centre too.", "The shares of the highest filled and the lowest empty state are means over any states that are degenerate with them. Those within 0.3 eV can differ, since a flatter band nearby can outweigh that state.", "The remaining notes are on the crystal's structure and ground state.", "r²SCAN+rVV10 puts Cu's and Ag's filled d levels too high, so such a compound's gap is typically 0.6 to 1.1 eV too narrow, and can close."], "caution": "Some of these results are doubtful; see the notes after them.", "structure": {"cell": {"a": 5.952, "c": 19.341}, "sites": [["Cu", "3a", 0, 0, 0], ["Al", "3a", 0, 0, 0.4106], ["P", "3a", 0, 0, 0.6802], ["P", "3a", 0, 0, 0.793], ["S", "9b", 0.0055, 0.3501, 0.1514], ["S", "9b", 0.0191, 0.6426, 0.9856]], "relaxed_in": "r²SCAN+rVV10", "starting_structure": "a calculated one, made by putting other elements into a structure from the Materials Project or the Crystallography Open Database and relaxing it with the learned potential PET-OMat"}, "values": {"filled_shells": {"Cu 3d": {"electrons_per_atom": 9.7, "centre_eV": -1.3, "lower_mark_eV": -3.1, "upper_mark_eV": -0.5}, "Al 3p": {"electrons_per_atom": 1.7, "centre_eV": null, "lower_mark_eV": null, "upper_mark_eV": -2.0}, "P 3p": {"electrons_per_atom": 2.9, "centre_eV": null, "lower_mark_eV": null, "upper_mark_eV": -2.4}, "S 3p": {"electrons_per_atom": 4.5, "centre_eV": -2.97, "lower_mark_eV": -6.7, "upper_mark_eV": -0.6}}, "shares_within_0.3_eV_of_the_valence_band_top_percent": {"S 3p": 64, "Cu 3d": 29, "P 3p": 2, "the rest": 4}, "shares_within_0.3_eV_of_the_conduction_band_bottom_percent": {"S 3p": 32, "P 3p": 17, "Al 3p": 3, "Cu 3d": 2, "the rest": 45}, "shares_of_the_highest_filled_state_percent": {"S 3p": 73, "Cu 3d": 23, "P 3p": 1, "the rest": 3}, "shares_of_the_lowest_empty_state_percent": {"S 3p": 19, "P 3p": 8, "Al 3p": 2, "Cu 3d": 1, "the rest": 70}}, "ground_state": {"method": "r²SCAN+rVV10", "program": "our DFT code", "energy_above_hull_meV_per_atom": 3, "magnetic_order": "none"}, "notes_on_the_results": {"notes": ["Part of Al 3p lies far down, among the s bands, which pull its lower mark down to −14.7 eV, and can pull its centre too, which comes out at −6.97 eV, so neither is given as a value.", "Part of P 3p lies far down, among the s bands, which pull its lower mark down to −13.7 eV, and can pull its centre too, which comes out at −7.29 eV, so neither is given as a value.", "The rest of the states lies in shells that aren't named, such as most elements' outer s, or in no orbital, as between the atoms. At the conduction-band bottom it is so large that the named shells are a poor description. Most metals' empty p shells aren't projected on, so their neighbours' counts and shares take in part of that weight."]}, "run_times": {"this_property": ["Our DFT code, r²SCAN+rVV10 single point with density of states (10 atoms, 5×5×5 k-mesh, 11×11×11 k-mesh for the density of states): 30 s on 16 vCPUs (AMD EPYC)."]}}